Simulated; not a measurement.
{"formula": "YAlO3", "space_group": "Pnma", "property": "point defect", "of": {"defect": "Zr on Y's site"}, "method": {"name": "HSE06 supercell at one k-point, with the atoms relaxed from where r²SCAN left them after a search in PBEsol, and corrected for its size", "program": "VASP 6.6.1, with our DFT code for the band gap and the permittivities, and pydefect 0.10.1 for the correction", "known_error": "Twenty donors' levels were 0.13 eV from measured ones on average, but the eight deeper than 0.1 eV were 0.3 off and the worst 1.2; those tests had no relaxation in the hybrid."}, "notes": ["Charges from +1 to −3 were calculated, in a supercell of 80 atoms whose images lie 10.4 Å apart. There, at one mean-value k-point, away from Γ, VASP relaxed 33 defect structures with PBEsol, and then, with r²SCAN, the best at each charge that the defect held. A relaxation stops, often at its first step in the second functional, once it is predicted to gain under 4 meV more in the first or 8 meV in the second, and that gain is counted. One that runs out of steps may have up to 50 meV left. The size correction (after Kumagai and Oba) uses a static permittivity of 16.2 to 17.6 by axis.", "Each charge's spin was chosen at a k-point that splits degenerate levels, and in PBEsol unless another came close there, so a higher one may be the true one. Only the nearest neighbours are listed, so longer bonds may be left out.", "The remaining notes are on the crystal's structure and ground state.", "The gap in r²SCAN is typically 20 to 30% too narrow, by our tests."], "caution": "Some of these results are doubtful; see the notes after them.", "values": {"host_band_gap_eV": 7.43, "stable_charges": [1, 0, -1, -2], "transition_levels": [{"charges": "+1/0", "above_valence_band_eV": 5.47, "below_conduction_band_eV": 1.96}, {"charges": "0/-1", "above_valence_band_eV": 6.43, "below_conduction_band_eV": 1.0}, {"charges": "-1/-2", "above_valence_band_eV": 7.23, "below_conduction_band_eV": 0.2}], "capture_of_a_carrier": {"charge_before": 0, "captures": "hole", "zero_phonon_line_eV": 5.47, "relaxation_energy_eV": 1.1, "mean_phonon_energy_meV": 71, "huang_rhys_factor": 15.6, "classical_barrier_to_nonradiative_capture_eV": 4.34, "emission_peak_if_radiative_eV": 4.37, "emission_width_at_300_K_eV": 0.7}}, "structure": {"cell": {"a": 5.326, "b": 7.378, "c": 5.18}, "sites": [["Y", "4c", 0.0528, 0.25, 0.4879], ["Al", "4a", 0, 0, 0], ["O", "4c", 0.4783, 0.25, 0.584], ["O", "8d", 0.2066, 0.5443, 0.7063]], "relaxed_in": "r²SCAN", "starting_structure": "a calculated one from the Materials Project"}, "ground_state": {"method": "r²SCAN", "program": "our DFT code", "energy_above_hull_meV_per_atom": 0, "magnetic_order": "none"}, "notes_on_the_results": {"notes": ["VASP then relaxed the perfect cell and five of the defect's structures in HSE06, on the same lattice. The perfect cell's atoms moved by up to 0.02 Å, which gained 0.04 eV, and the defect's structures were given the same moves beforehand. The valence-band top is the perfect cell's highest level, moved by r²SCAN's step from its k-point to the true top. The gap of 7.43 eV is HSE06's by our DFT code on r²SCAN's structure, plus the 0.07 eV by which relaxing widened it at the cell's k-point.", "With r²SCAN, VASP also ran the states that are stable or nearly so in a larger supercell, of 200 atoms whose images lie 13.8 Å apart, but at a charge of −3, a carrier that was held in the first cell didn't stay localised there. So they all keep the first cell's energies, of which that state's is less sure than usual.", "As the Fermi level rises through the gap, the defect's charge goes from +1 to 0, then −1, then −2. (+1/0) lies 5.47 eV above the valence-band top and 1.96 eV below the conduction-band bottom. (0/−1) lies 6.43 eV above the valence-band top and 1.00 eV below the conduction-band bottom. (−1/−2) lies 7.23 eV above the valence-band top and 0.20 eV below the conduction-band bottom.", "Counting from the valence-band top, the study from r²SCAN's energies, in HSE06's gap of 7.36 eV on r²SCAN's structure, has (+1/0) at 5.53 eV; (0/−1) at 6.39 eV; (−1/−2) at 7.13 eV.", "At a charge of +1, it has 8 O at 2.12 to 2.54 Å, where Y had 8 O at 2.25 to 2.59 Å. At a charge of 0, with one unpaired electron and 92% of the atoms' spin on one Zr, it has 8 O at 2.23 to 2.47 Å, where Y had 8 O at 2.25 to 2.59 Å. At a charge of −1, with two unpaired electrons and 87% of the atoms' spin on one Zr, it has 6 O at 2.25 to 2.48 Å, where Y had 8 O at 2.25 to 2.59 Å (of which 2 O are now 2.76 Å away). At a charge of −2, with three unpaired electrons and 71% of the atoms' spin on one Zr, it has 6 O at 2.27 to 2.52 Å, where Y had 8 O at 2.25 to 2.59 Å (of which 2 O are now 2.97 to 3.01 Å away), and lies 0.4 Å off the site.", "The defect's own relaxation in HSE06 gained 0.00 eV at +1, 0.01 eV at 0, 0.02 eV at −1, 0.02 eV at −2 and 0.04 eV at −3.", "At a charge of 0 the defect can capture a hole from the valence-band top, which frees 5.47 eV. The atoms then move, by 1.7 amu^½ Å in mass-weighted distance, and give 1.10 eV to phonons, so the emission peaks at 4.37 eV. Of that relaxation, 0.45 eV is the correction for the cell's size, mostly for the ions' polarisation beyond it. The motion and its forces are only those within the cell. By the forces that set off that motion, the phonons' mean energy is 71 meV, and so the Huang–Rhys factor is 16. That makes the band 0.66 eV wide at half its height in the cold, and 0.70 eV at 300 K. The two states' parabolas cross 4.3 eV up, which is the classical barrier to capture without light. Any error in HSE06's gap passes into these energies. Stiff modes rule the phonons' mean energy, so the Huang–Rhys factor is a lower bound. This isn't the light of a transition within Zr's own d or f shells, which wasn't calculated. In our one test, HSE06 put the emission of C in GaN 0.6 eV too low.", "Where Zr has a partly filled d or f shell, its levels are less sure, since its starting structures and spins come from semilocal functionals, and a hybrid too can misplace such a shell. That near the conduction-band bottom, and at so high a charge, (−1/−2) may not lie in the gap at all, given the error of the correction for the cell's size.", "In the study in r²SCAN, the last electron at a charge of −2 is bound hardly more deeply, if at all, than one that traps itself in the perfect crystal, which gains 0.43 eV with its self-interaction avoided. So it may belong or pass to the host, and that charge may not be stable. HSE06 often makes so wide a gap too narrow, by a few tenths of an eV or, in the widest, by over 2 eV, so levels may lie further from one edge or both than is given, and one just inside the true gap may be missed."]}, "run_times": {"this_property": ["Our DFT code, r²SCAN single point (20 atoms, 54 k-points): 7 s on 4 vCPUs (Intel Xeon 6975P-C).", "Our DFT code, HSE06 single point with band energies (20 atoms, 24 k-points, bands at 6 k-points): 25 s on 16 vCPUs (Intel Xeon 6975P-C).", "Our DFT code, r²SCAN single point with band energies (20 atoms, 96 k-points, bands at 4 k-points): 18 s on 4 vCPUs (Intel Xeon Platinum 8488C).", "Our DFT code, r²SCAN DFPT Γ-point phonons, permittivity and Born charges with their ground state (20 atoms, 54 k-points, further k-points of its own for the field's response): 4 s on one H100 GPU.", "pydefect, finite-size charge corrections, 44 runs: 2 to 5 s each on 4 vCPUs, summing to 1.9 min.", "Its runs, timed or not, include those on the perfect crystal, and the semilocal search for the defect's structures."]}}